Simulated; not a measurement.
{"formula": "Co3Ir2", "space_group": "C2/m", "property": "optical response and colour of a metal", "method": {"name": "r²SCAN", "program": "dft", "known_error": "In our tests on 21 metals, its reflectance near 633 nm missed the measured one by 4 percentage points in the median, but by 19 to 28 in copper, TiN and AuAl₂, and in an earlier test by 38 in VN."}, "notes": ["The spectrum is that of independent particles, without local fields or spin–orbit coupling. The free electrons' damping isn't calculated, but taken as 0.1 eV. The transitions between bands are smeared by 0.1 eV, and their lifetimes, which would smooth peaks and dips, are left out.", "A reflectance is a flat surface's at normal incidence, and the colour is that of its mirror reflection in daylight. They and ε are means over polarisations. The film is free-standing and has that mean ε, and the sunlight is AM1.5G. The sphere is far smaller than the wavelength, and a value for a range is a mean over photon energy.", "These are the figures of the magnetic order that is given, and can change much with that order. The plasma energy and colour can be far off if the moments are false.", "The lowest plasmon is taken as the first energy at which ε₁ rises through zero with an ε₂ under 2, or under 5 if that zero is sharp.", "The remaining notes are on the crystal's structure and ground state.", "r²SCAN puts the magnetic metals Cr, Fe and Co too low in energy beside many of their compounds, so one that has been made can seem unstable, most of all where that element is among its competing phases.", "r²SCAN can give a metal moments that are too large, or that the real one lacks, and can choose the wrong order."], "structure": {"cell": {"a": 8.218, "b": 3.664, "c": 5.811, "beta": 134.43}, "sites": [["Co", "2a", 0, 0, 0], ["Co", "4i", 0.2032, 0, 0.5991], ["Ir", "4i", 0.4037, 0, 0.2041]], "relaxed_in": "r²SCAN", "starting_structure": "a calculated one from the Alexandria database"}, "values": {"unscreened_plasma_energy_of_free_electrons_eV": 5.31, "least_unscreened_plasma_energy_over_polarisations_eV": 4.81, "polarisation_of_plasmon_and_onset": "in the direction in which the crystal conducts best", "lowest_plasmon_eV": null, "interband_onset_eV": null, "reflectance_percent": {"450 nm": 65, "550 nm": 64, "633 nm": 64, "650 nm": 64}, "permittivity_at_633_nm": {"ε1": -4.1, "ε2": 33}, "interband_ε2": {"0.5 eV": 120, "0.75 eV": 59, "1 eV": 44, "1.25 eV": 40, "1.5 eV": 35, "2 eV": 32, "3 eV": 20, "5 eV": 7.0}, "plasmonic_quality_−ε1/ε2_at_633_nm": 0.13, "colour_CIELAB": {"L*": 84, "a*": 0, "b*": -1, "C*": 1}, "sunlight_absorbed_by_an_opaque_piece_percent": 31, "daylight_through_a_10_nm_film_percent": 13, "width_of_hyperbolic_range_eV": 0.0, "absorption_of_a_small_sphere_in_water_um2_per_um3": {"400 to 700 nm": 9.7, "700 to 1350 nm": 3.6}, "mean_interband_ε2_from_800_to_2500_nm": 52}, "ground_state": {"method": "r²SCAN", "program": "dft", "energy_above_hull_meV_per_atom": 68, "magnetic_order": "ferromagnetic"}, "notes_on_the_results": {"notes": ["The free electrons' plasma energy is 5.31 eV (5.6 at 3° from a, 5.5 along b and 4.8 nearly perpendicular to the ab plane). The plasmon is given for light polarised in the direction in which the crystal conducts best. That polarisation's ε₁ first rises through zero at 9.70 eV, but with an ε₂ of 3.1 that is too damped to count as a plasmon. With such a loss a zero counts only if its width is under a fifth of its energy, and this one's width is more than that energy. That polarisation has no plasmon up to 24 eV.", "For light polarised in the direction in which the crystal conducts best, the ε₂ of the transitions between bands is already over 1 at 0.3 eV, the lowest energy that is looked at, so no onset is given.", "At 633 nm, by axis, ε is −10 + 29i at 6° from a, −5.6 + 32i along b and 3.6 + 37i nearly perpendicular to the ab plane. Depending on the polarisation, the reflectance runs from 62 to 66%, a contrast of 5 points by the unrounded values.", "The absorption of a small sphere of it in water has no strong, clear peak between 0.5 and 5 eV, but rises to 72 μm² per μm³ by 5 eV. The sphere's plasmon needs ε₁ near −3.5 and a small ε₂.", "From 1.56 eV to 2.11 eV, ε₁ is negative for one polarisation and positive for another. But to count as hyperbolic it has to be larger in size than ε₂ in both, and no such range is 0.05 eV wide. Within that stretch it comes nearest at 1.84 eV, where ε is −10 + 30i at 7° from a and 4.1 + 35i nearly perpendicular to the ab plane."]}, "run_times": {"this_property": ["r²SCAN single point with independent-particle optics (5 atoms, 1,568 k-points, 46 empty bands, spin-polarised): 37 min on 16 vCPUs (AMD EPYC)."]}}